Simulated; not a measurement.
{"formula": "MgAg4Zn5", "space_group": "P4/mmm", "property": "optical response and colour of a metal", "method": {"name": "r²SCAN", "program": "dft", "known_error": "In our tests on 21 metals, its reflectance near 633 nm missed the measured one by 4 percentage points in the median, but by 19 to 28 in copper, TiN and AuAl₂, and in an earlier test by 38 in VN."}, "notes": ["The spectrum is that of independent particles, without local fields or spin–orbit coupling. The free electrons' damping isn't calculated, but taken as 0.1 eV. The transitions between bands are smeared by 0.1 eV, and their lifetimes, which would smooth peaks and dips, are left out.", "A reflectance is a flat surface's at normal incidence, and the colour is that of its mirror reflection in daylight. They and ε are means over polarisations. The film is free-standing and has that mean ε, and the sunlight is AM1.5G. The sphere is far smaller than the wavelength, and a value for a range is a mean over photon energy.", "r²SCAN puts the filled d bands of Ag too high, so any transitions from them begin too low, in a true metal by some tenths of an eV.", "The lowest plasmon is taken as the first energy at which ε₁ rises through zero with an ε₂ under 2, or under 5 if that zero is sharp. The strongest peak of energy loss can lie far higher. Over 8 eV ε₁ often grazes zero, so the plasmon can be many eV wide, and another zero could have counted. Its energy hasn't been tested against measurement."], "values": {"unscreened_plasma_energy_of_free_electrons_eV": 7.91, "least_unscreened_plasma_energy_over_polarisations_eV": 7.72, "polarisation_of_plasmon_and_onset": "none, as they are those of the mean ε", "lowest_plasmon_eV": 10.64, "interband_onset_eV": null, "reflectance_percent": {"450 nm": 71, "550 nm": 72, "633 nm": 75, "650 nm": 75}, "permittivity_at_633_nm": {"ε1": -18, "ε2": 18}, "interband_ε2": {"0.5 eV": 86, "0.75 eV": 33, "1 eV": 17, "1.25 eV": 14, "1.5 eV": 15, "2 eV": 16, "3 eV": 8.8, "5 eV": 2.6}, "plasmonic_quality_−ε1/ε2_at_633_nm": 1.0, "colour_CIELAB": {"L*": 88, "a*": 1, "b*": 1, "C*": 1}, "sunlight_absorbed_by_an_opaque_piece_percent": 20, "daylight_through_a_10_nm_film_percent": 22, "width_of_hyperbolic_range_eV": 0.0, "absorption_of_a_small_sphere_in_water_um2_per_um3": {"400 to 700 nm": 13, "700 to 1350 nm": 2.8}, "mean_interband_ε2_from_800_to_2500_nm": 26}, "structure": {"cell": {"a": 3.221, "c": 15.22}, "sites": [["Mg", "1a", 0, 0, 0], ["Ag", "2g", 0, 0, 0.2019], ["Ag", "2g", 0, 0, 0.4009], ["Zn", "1d", 0.5, 0.5, 0.5], ["Zn", "2h", 0.5, 0.5, 0.1075], ["Zn", "2h", 0.5, 0.5, 0.3026]], "relaxed_in": "r²SCAN", "starting_structure": "a calculated one from the Alexandria database"}, "ground_state": {"method": "r²SCAN", "program": "dft", "energy_above_hull_meV_per_atom": 46, "magnetic_order": "none"}, "notes_on_the_results": {"notes": ["The free electrons' plasma energy is 7.91 eV (8.0 across c and 7.7 along c). With the transitions between bands, the lowest plasmon lies at 10.64 eV, where the mean ε₁ rises through zero and ε₂, with the free electrons' part, is 1.5.", "Up to 8 eV, the mean ε₂ of the transitions between bands has a local peak of 20 at 1.8 eV. It is already over 1 at 0.3 eV, the lowest energy that is looked at, so no onset is given. A clear window, in which it stays under 1 just above the plasmon, is looked for only where the plasmon lies under 5 eV.", "Between 0.5 and 5 eV, a small sphere of it in water absorbs with its most prominent peak at 4.99 eV, where its cross-section for each volume is 194 μm² per μm³ and ε is −3.2 + 2.6i for the polarisation that absorbs most. The sphere's plasmon needs ε₁ near −3.5 and a small ε₂."]}, "run_times": {"this_property": ["r²SCAN single point with independent-particle optics (10 atoms, 392 k-points, 123 bands, k·p interpolation between the k-points): 91 s on 4 vCPUs (AMD EPYC)."]}}